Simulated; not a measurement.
{"formula": "Ru(Se2O5)(SeO4)", "space_group": "Cc", "property": "Bader charges", "method": {"name": "r²SCAN, with Bader's analysis of the density", "program": "our DFT code", "known_error": "In our tests on over 100 crystals, our DFT code's and VASP's mean charges of an element differed by 0.01 e in the median, and by about 0.3 e at most, in perchlorates, where our DFT code's match a calculation with all the electrons."}, "notes": ["Sites are numbered by element in the order of the structure's list, and are given only where an element's atoms differ by 0.05 e or more.", "A Bader charge is not an oxidation state: in a salt it's usually smaller, and in an alloy it also counts how the atoms share the space.", "Our own script averages the atoms' charges, and gives any maximum of the density on a bond between two like atoms of a non-metal or metalloid to those atoms.", "The remaining notes are on the crystal's structure and ground state.", "r²SCAN can choose the wrong magnetic order, or give one to a crystal that really has none."], "caution": "The crystal's structure or ground state is in some doubt; see the notes after the results.", "structure": {"cell": {"a": 14.026, "b": 7.686, "c": 9.25, "beta": 127.96}, "sites": [["Ru", "4a", 0, 0.2456, 0], ["Se", "4a", 0.0804, 0.4683, 0.7998], ["Se", "4a", 0.2495, 0.0023, 0.2541], ["Se", "4a", 0.376, 0.4812, 0.6397], ["O", "4a", 0.0639, 0.4674, 0.9675], ["O", "4a", 0.0675, 0.3136, 0.2575], ["O", "4a", 0.1508, 0.144, 0.0795], ["O", "4a", 0.1828, 0.0954, 0.8213], ["O", "4a", 0.2391, 0.4431, 0.9259], ["O", "4a", 0.316, 0.1076, 0.6923], ["O", "4a", 0.3494, 0.1479, 0.4229], ["O", "4a", 0.4243, 0.3188, 0.2375], ["O", "4a", 0.4449, 0.4748, 0.5396]], "relaxed_in": "r²SCAN", "starting_structure": "a calculated one from the Alexandria database"}, "values": {"mean_charges_e": {"Ru": 1.96, "Se": 2.38, "O": -1.01}, "charges_of_unlike_sites_e": {"Se1": 2.13, "Se2": 2.91, "Se3": 2.1}, "mean_basin_volumes_Å3": {"Ru": 10.8, "Se": 13.8, "O": 15.4}}, "ground_state": {"method": "r²SCAN", "program": "our DFT code", "energy_above_hull_meV_per_atom": 60, "magnetic_order": "antiferromagnetic"}, "notes_on_the_results": {"notes": ["The basins leave out 3% of the cell, where the density is under 0.001 electrons per bohr³.", "The remaining notes are on the crystal's structure and ground state.", "Without a U, the gap in r²SCAN of a compound with moments on an open d shell can be several times too narrow.", "The ground state leaves out spin–orbit coupling, which is strong on Ru, and can change or remove the moments, and with them the order and any gap."]}, "run_times": {"this_property": ["Our DFT code, r²SCAN single point with Bader charges (26 atoms, 96 k-points, spin-polarised): 1.9 min on 16 vCPUs (AMD EPYC)."]}}